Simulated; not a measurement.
{"material": "amorphous BeHfO₃ on 4H-SiC", "family": "amorphous insulators on GaN and silicon carbide", "design": {"channel": "4H-SiC", "host": "Hf", "guest": "Be", "share": 0.5, "nitrogen": 0}, "what": "one periodic stack of amorphous BeHfO₃ and 4H-SiC(0001), with two interfaces", "formula": "Be22Hf22C120H24O78Si120", "method": "Quenched from the melt with the learned potential PET-MAD, and partly relaxed in r²SCAN with the channel's inner planes held. The barriers use this stack's line-up, HSE06 edges for the channel, and dielectric-dependent PBE0 edges for the vibrating glass. The channel is two mirrored halves, whose backs are capped with hydrogen and face each other across a gap.", "check_against_measurements": {"summary": "Barriers for holes were compared with 18 photoemission values from three groups, mostly of simple oxides on GaN. A change of insulator within one group's values was 0.63 eV off, against 1.03 eV for predicting no change, but among the metal oxides alone it was hardly better than predicting no change. Barriers for electrons failed the same check (1.6 eV off, no better than no change), and oxynitrides, the interface's own dipole and the other properties are unchecked.", "properties": {"barrier for holes": {"bar": "missed, with an error in a change of 0.63 eV, where 0.5 was allowed and predicting no change gives 1.03", "least_change_taken_as_resolved": "0.65 eV"}}, "failed": {"barrier for electrons": "an error in a change of 1.63 eV, against a bar of 0.50 and 1.60 for predicting no change"}}, "known_limit": "Against 12 measured cases on GaN and SiC, ten of this method's conduction edges were within about 0.8 eV, as often high as low. MgO's was about 3 eV too low, and that of an oxide of Al and Ti 1.5 eV too high. So a change in the barrier for electrons between insulators was no better than predicting none.", "caveats": ["By our own rule, a cell is partly crystallised if its cations' strongest Bragg peak is over half a perfect crystal's. Glassy ones have 0.15 to 0.4 of it, and some lie between.", "The hybrid's gaps of these glasses can miss those of real films by about 2 eV either way. Silica's is 9.9 eV against a measured 8.9 (Afanas'ev and Stesmans, 2000), and MgO's barriers on GaN are 2.3 eV for holes and 0.1 for electrons, against a measured 1.2 and 2.8 (Supardan and colleagues, 2019)."], "against_photoemission": "This very pair wasn't compared. In the check's Al₂Hf₂O₇ on 4H-SiC, the insulator's conduction edge over the channel's valence edge is 0.24 eV below one group's measured value, and the barrier for holes is 1.01 eV above one group's measured value. In the check's HfO₂ on 4H-SiC, the insulator's conduction edge over the channel's valence edge is 0.23 eV above one group's measured value, and the barrier for holes is 0.57 eV above one group's measured value. This design may miss by another amount.", "quench_ps": 13.8, "partly_crystallised": false, "strongest_bragg_peak_of_the_cations": 0.194, "barriers_ev": {"electrons": 0.798, "holes": 2.61}, "r2scan_gap_at_one_k_point_ev": 2.865, "largest_force_left_ev_angstrom": 0.15, "structure_from_learned_potential": {"lattice_angstrom": [[9.228, 5.328, 0.0], [-9.228, 5.328, 0.0], [0.0, 0.0, 43.468]], "sites_fractional": [["Si", 0.9987, 0.503, 0.6301], ["Si", 0.1669, 0.8384, 0.6311], ["Si", 0.9994, 0.007, 0.6284], ["Si", 0.1661, 0.3422, 0.6277], ["Si", 0.3307, 0.669, 0.6318], ["Si", 0.3304, 0.1727, 0.6317], ["Si", 0.5027, 0.5086, 0.6326], ["Si", 0.6699, 0.8394, 0.6321], ["Si", 0.5003, 0.9995, 0.6299], ["Si", 0.6688, 0.3332, 0.6319], ["Si", 0.8376, 0.6715, 0.6314], ["Si", 0.8328, 0.1703, 0.6283], ["C", 0.166, 0.6708, 0.6163], ["C", 0.3328, 0.0052, 0.6172], ["C", 0.1669, 0.1726, 0.6152], ["C", 0.337, 0.506, 0.616], ["C", 0.5006, 0.8319, 0.6164], ["C", 0.5015, 0.3383, 0.6186], ["C", 0.6706, 0.6724, 0.6177], ["C", 0.8313, 0.0025, 0.6151], ["C", 0.6658, 0.1686, 0.6153], ["C", 0.832, 0.5029, 0.6164], ["C", 0.0009, 0.8386, 0.6161], ["C", 0.9979, 0.3381, 0.6146], ["Si", 0.1668, 0.6675, 0.5728], ["Si", 0.3329, 0.0009, 0.5731], ["Si", 0.1671, 0.1675, 0.5722], ["Si", 0.3348, 0.5017, 0.5727], ["Si", 0.5002, 0.8324, 0.573], ["Si", 0.5003, 0.3343, 0.5737], ["Si", 0.6673, 0.6677, 0.5733], ["Si", 0.8321, 0.9997, 0.5721], ["Si", 0.6664, 0.1672, 0.5723], ["Si", 0.8328, 0.5004, 0.5729], ["Si", 0.0, 0.8338, 0.5726], ["Si", 0.9994, 0.3344, 0.5718], ["C", 0.1667, 0.5, 0.5582], ["C", 0.3333, 0.8333, 0.5582], ["C", 0.1667, 1.0, 0.5582], ["C", 0.3333, 0.3333, 0.5582], ["C", 0.5, 0.6667, 0.5582], ["C", 0.5, 0.1667, 0.5582], ["C", 0.6667, 0.5, 0.5582], ["C", 0.8333, 0.8333, 0.5582], ["C", 0.6667, 1.0, 0.5582], ["C", 0.8333, 0.3333, 0.5582], ["C", 0.0, 0.6667, 0.5582], ["C", 0.0, 0.1667, 0.5582], ["Si", 0.1667, 0.5, 0.5146], ["Si", 0.3333, 0.8333, 0.5146], ["Si", 0.1667, 1.0, 0.5146], ["Si", 0.3333, 0.3333, 0.5146], ["Si", 0.5, 0.6667, 0.5146], ["Si", 0.5, 0.1667, 0.5146], ["Si", 0.6667, 0.5, 0.5146], ["Si", 0.8333, 0.8333, 0.5146], ["Si", 0.6667, 1.0, 0.5146], ["Si", 0.8333, 0.3333, 0.5146], ["Si", 0.0, 0.6667, 0.5146], ["Si", 0.0, 0.1667, 0.5146], ["C", 0.1667, 0.6667, 0.5001], ["C", 0.3333, 0.0, 0.5001], ["C", 0.1667, 0.1667, 0.5001], ["C", 0.3333, 0.5, 0.5001], ["C", 0.5, 0.8333, 0.5001], ["C", 0.5, 0.3333, 0.5001], ["C", 0.6667, 0.6667, 0.5001], ["C", 0.8333, 0.0, 0.5001], ["C", 0.6667, 0.1667, 0.5001], ["C", 0.8333, 0.5, 0.5001], ["C", 0.0, 0.8333, 0.5001], ["C", 0.0, 0.3333, 0.5001], ["Si", 0.1667, 0.6667, 0.4567], ["Si", 0.3333, 0.0, 0.4567], ["Si", 0.1667, 0.1667, 0.4567], ["Si", 0.3333, 0.5, 0.4567], ["Si", 0.5, 0.8333, 0.4567], ["Si", 0.5, 0.3333, 0.4567], ["Si", 0.6667, 0.6667, 0.4567], ["Si", 0.8333, 0.0, 0.4567], ["Si", 0.6667, 0.1667, 0.4567], ["Si", 0.8333, 0.5, 0.4567], ["Si", 0.0, 0.8333, 0.4567], ["Si", 0.0, 0.3333, 0.4567], ["C", 1.0, 0.5, 0.4423], ["C", 0.1667, 0.8333, 0.4423], ["C", 0.0, 0.0, 0.4423], ["C", 0.1667, 0.3333, 0.4423], ["C", 0.3333, 0.6667, 0.4423], ["C", 0.3333, 0.1667, 0.4423], ["C", 0.5, 0.5, 0.4423], ["C", 0.6667, 0.8333, 0.4423], ["C", 0.5, 1.0, 0.4423], ["C", 0.6667, 0.3333, 0.4423], ["C", 0.8333, 0.6667, 0.4423], ["C", 0.8333, 0.1667, 0.4423], ["Si", 1.0, 0.5, 0.3988], ["Si", 0.1667, 0.8333, 0.3988], ["Si", 0.0, 0.0, 0.3988], ["Si", 0.1667, 0.3333, 0.3988], ["Si", 0.3333, 0.6667, 0.3988], ["Si", 0.3333, 0.1667, 0.3988], ["Si", 0.5, 0.5, 0.3988], ["Si", 0.6667, 0.8333, 0.3988], ["Si", 0.5, 1.0, 0.3988], ["Si", 0.6667, 0.3333, 0.3988], ["Si", 0.8333, 0.6667, 0.3988], ["Si", 0.8333, 0.1667, 0.3988], ["C", 0.1667, 0.6667, 0.3842], ["C", 0.3333, 0.0, 0.3842], ["C", 0.1667, 0.1667, 0.3842], ["C", 0.3333, 0.5, 0.3842], ["C", 0.5, 0.8333, 0.3842], ["C", 0.5, 0.3333, 0.3842], ["C", 0.6667, 0.6667, 0.3842], ["C", 0.8333, 0.0, 0.3842], ["C", 0.6667, 0.1667, 0.3842], ["C", 0.8333, 0.5, 0.3842], ["C", 0.0, 0.8333, 0.3842], ["C", 0.0, 0.3333, 0.3842], ["H", 0.1667, 0.6667, 0.3596], ["H", 0.3333, 0.0, 0.3596], ["H", 0.1667, 0.1667, 0.3596], ["H", 0.3333, 0.5, 0.3596], ["H", 0.5, 0.8333, 0.3596], ["H", 0.5, 0.3333, 0.3596], ["H", 0.6667, 0.6667, 0.3596], ["H", 0.8333, 0.0, 0.3596], ["H", 0.6667, 0.1667, 0.3596], ["H", 0.8333, 0.5, 0.3596], ["H", 0.0, 0.8333, 0.3596], ["H", 0.0, 0.3333, 0.3596], ["Si", 0.9943, 0.4982, 0.9994], ["Si", 0.166, 0.8341, 0.0007], ["Si", 0.0001, 0.9969, 0.0001], ["Si", 0.1681, 0.3374, 0.9984], ["Si", 0.333, 0.6681, 0.9999], ["Si", 0.3333, 0.168, 0.0018], ["Si", 0.5013, 0.4988, 0.9996], ["Si", 0.6671, 0.8328, 0.999], ["Si", 0.5018, 0.9993, 0.9979], ["Si", 0.6674, 0.3328, 0.9999], ["Si", 0.8335, 0.6652, 0.9998], ["Si", 0.8362, 0.1649, 0.9993], ["C", 0.1635, 0.6651, 0.0139], ["C", 0.3356, 0.9993, 0.0141], ["C", 0.165, 0.1681, 0.0137], ["C", 0.335, 0.5012, 0.0139], ["C", 0.5009, 0.8344, 0.0134], ["C", 0.5014, 0.3332, 0.015], ["C", 0.6674, 0.6668, 0.0137], ["C", 0.8338, 0.9984, 0.0146], ["C", 0.6675, 0.1649, 0.0129], ["C", 0.8319, 0.4991, 0.0147], ["C", 0.9997, 0.8318, 0.0148], ["C", 0.0, 0.3343, 0.0136], ["Si", 0.1657, 0.6661, 0.0577], ["Si", 0.3342, 0.9997, 0.0578], ["Si", 0.166, 0.1673, 0.0576], ["Si", 0.3336, 0.5, 0.0575], ["Si", 0.5004, 0.8339, 0.0574], ["Si", 0.5005, 0.3336, 0.0581], ["Si", 0.6668, 0.6669, 0.0575], ["Si", 0.8334, 0.9997, 0.0578], ["Si", 0.6665, 0.166, 0.0573], ["Si", 0.8332, 0.4999, 0.058], ["Si", 0.9997, 0.833, 0.0581], ["Si", 0.0, 0.3335, 0.0574], ["C", 0.1667, 0.5, 0.0723], ["C", 0.3333, 0.8333, 0.0723], ["C", 0.1667, 1.0, 0.0723], ["C", 0.3333, 0.3333, 0.0723], ["C", 0.5, 0.6667, 0.0723], ["C", 0.5, 0.1667, 0.0723], ["C", 0.6667, 0.5, 0.0723], ["C", 0.8333, 0.8333, 0.0723], ["C", 0.6667, 1.0, 0.0723], ["C", 0.8333, 0.3333, 0.0723], ["C", 0.0, 0.6667, 0.0723], ["C", 0.0, 0.1667, 0.0723], ["Si", 0.1667, 0.5, 0.1158], ["Si", 0.3333, 0.8333, 0.1158], ["Si", 0.1667, 1.0, 0.1158], ["Si", 0.3333, 0.3333, 0.1158], ["Si", 0.5, 0.6667, 0.1158], ["Si", 0.5, 0.1667, 0.1158], ["Si", 0.6667, 0.5, 0.1158], ["Si", 0.8333, 0.8333, 0.1158], ["Si", 0.6667, 1.0, 0.1158], ["Si", 0.8333, 0.3333, 0.1158], ["Si", 0.0, 0.6667, 0.1158], ["Si", 0.0, 0.1667, 0.1158], ["C", 0.1667, 0.6667, 0.1304], ["C", 0.3333, 0.0, 0.1304], ["C", 0.1667, 0.1667, 0.1304], ["C", 0.3333, 0.5, 0.1304], ["C", 0.5, 0.8333, 0.1304], ["C", 0.5, 0.3333, 0.1304], ["C", 0.6667, 0.6667, 0.1304], ["C", 0.8333, 0.0, 0.1304], ["C", 0.6667, 0.1667, 0.1304], ["C", 0.8333, 0.5, 0.1304], ["C", 0.0, 0.8333, 0.1304], ["C", 0.0, 0.3333, 0.1304], ["Si", 0.1667, 0.6667, 0.1738], ["Si", 0.3333, 0.0, 0.1738], ["Si", 0.1667, 0.1667, 0.1738], ["Si", 0.3333, 0.5, 0.1738], ["Si", 0.5, 0.8333, 0.1738], ["Si", 0.5, 0.3333, 0.1738], ["Si", 0.6667, 0.6667, 0.1738], ["Si", 0.8333, 0.0, 0.1738], ["Si", 0.6667, 0.1667, 0.1738], ["Si", 0.8333, 0.5, 0.1738], ["Si", 0.0, 0.8333, 0.1738], ["Si", 0.0, 0.3333, 0.1738], ["C", 1.0, 0.5, 0.1881], ["C", 0.1667, 0.8333, 0.1881], ["C", 0.0, 0.0, 0.1881], ["C", 0.1667, 0.3333, 0.1881], ["C", 0.3333, 0.6667, 0.1881], ["C", 0.3333, 0.1667, 0.1881], ["C", 0.5, 0.5, 0.1881], ["C", 0.6667, 0.8333, 0.1881], ["C", 0.5, 1.0, 0.1881], ["C", 0.6667, 0.3333, 0.1881], ["C", 0.8333, 0.6667, 0.1881], ["C", 0.8333, 0.1667, 0.1881], ["Si", 1.0, 0.5, 0.2317], ["Si", 0.1667, 0.8333, 0.2317], ["Si", 0.0, 0.0, 0.2317], ["Si", 0.1667, 0.3333, 0.2317], ["Si", 0.3333, 0.6667, 0.2317], ["Si", 0.3333, 0.1667, 0.2317], ["Si", 0.5, 0.5, 0.2317], ["Si", 0.6667, 0.8333, 0.2317], ["Si", 0.5, 1.0, 0.2317], ["Si", 0.6667, 0.3333, 0.2317], ["Si", 0.8333, 0.6667, 0.2317], ["Si", 0.8333, 0.1667, 0.2317], ["C", 0.1667, 0.6667, 0.2462], ["C", 0.3333, 0.0, 0.2462], ["C", 0.1667, 0.1667, 0.2462], ["C", 0.3333, 0.5, 0.2462], ["C", 0.5, 0.8333, 0.2462], ["C", 0.5, 0.3333, 0.2462], ["C", 0.6667, 0.6667, 0.2462], ["C", 0.8333, 0.0, 0.2462], ["C", 0.6667, 0.1667, 0.2462], ["C", 0.8333, 0.5, 0.2462], ["C", 0.0, 0.8333, 0.2462], ["C", 0.0, 0.3333, 0.2462], ["H", 0.1667, 0.6667, 0.2708], ["H", 0.3333, 0.0, 0.2708], ["H", 0.1667, 0.1667, 0.2708], ["H", 0.3333, 0.5, 0.2708], ["H", 0.5, 0.8333, 0.2708], ["H", 0.5, 0.3333, 0.2708], ["H", 0.6667, 0.6667, 0.2708], ["H", 0.8333, 0.0, 0.2708], ["H", 0.6667, 0.1667, 0.2708], ["H", 0.8333, 0.5, 0.2708], ["H", 0.0, 0.8333, 0.2708], ["H", 0.0, 0.3333, 0.2708], ["O", 0.3003, 0.5931, 0.8982], ["O", 0.9911, 0.5083, 0.668], ["Hf", 0.3223, 0.4511, 0.8697], ["O", 0.0558, 0.6809, 0.7157], ["O", 0.4742, 0.7165, 0.7212], ["Hf", 0.1238, 0.2091, 0.8025], ["Be", 0.9628, 0.5419, 0.7365], ["O", 0.1201, 0.6832, 0.9116], ["O", 0.3069, 0.1793, 0.6693], ["O", 0.6569, 0.0897, 0.7142], ["Hf", 0.8412, 0.996, 0.9374], ["O", 0.2639, 0.0967, 0.8053], ["O", 0.4701, 0.219, 0.9137], ["O", 0.324, 0.3214, 0.7711], ["Hf", 0.2389, 0.5712, 0.7105], ["Hf", 0.3284, 0.024, 0.9356], ["Be", 0.2672, 0.7294, 0.893], ["Be", 0.3457, 0.1831, 0.7752], ["O", 0.8437, 0.154, 0.9616], ["O", 0.3809, 0.0357, 0.7099], ["O", 0.3151, 0.659, 0.6691], ["O", 0.332, 0.0628, 0.8636], ["O", 0.7607, 0.9435, 0.752], ["O", 0.0507, 0.3341, 0.7865], ["O", 0.0137, 0.4198, 0.7248], ["O", 0.2326, 0.1396, 0.7248], ["Be", 0.996, 0.3793, 0.8744], ["O", 0.0685, 0.864, 0.8439], ["Hf", 0.8056, 0.0687, 0.8671], ["O", 0.1503, 0.7377, 0.8048], ["O", 0.9889, 0.3881, 0.9094], ["O", 0.9987, 0.0928, 0.8381], ["Hf", 0.1641, 0.908, 0.7159], ["O", 0.4985, 0.204, 0.777], ["Be", 0.263, 0.7942, 0.7739], ["O", 0.9904, 0.0254, 0.6661], ["Hf", 0.1341, 0.2062, 0.694], ["O", 0.6757, 0.3405, 0.9623], ["O", 0.6949, 0.8547, 0.6713], ["Hf", 0.4831, 0.16, 0.8246], ["O", 0.9385, 0.1151, 0.7141], ["Be", 0.5097, 0.0247, 0.6979], ["O", 0.4832, 0.3475, 0.7172], ["Hf", 0.0725, 0.8858, 0.796], ["Be", 0.54, 0.9547, 0.9252], ["Be", 0.1205, 0.7436, 0.8431], ["O", 0.8733, 0.757, 0.7839], ["O", 0.0349, 0.0464, 0.7724], ["O", 0.7918, 0.4743, 0.9076], ["O", 0.7915, 0.2311, 0.757], ["Hf", 0.9919, 0.7555, 0.9288], ["O", 0.1408, 0.956, 0.9108], ["O", 0.8387, 0.1658, 0.6662], ["Hf", 0.6795, 0.6969, 0.8728], ["Hf", 0.7724, 0.4359, 0.8571], ["O", 0.6834, 0.9966, 0.9069], ["O", 0.1974, 0.8902, 0.7598], ["O", 0.3214, 0.6714, 0.9627], ["Be", 0.8364, 0.747, 0.6988], ["O", 0.7062, 0.3289, 0.8153], ["O", 0.1234, 0.4118, 0.8522], ["O", 0.2618, 0.6727, 0.7511], ["O", 0.6772, 0.8728, 0.8475], ["Be", 0.386, 0.1852, 0.7032], ["Hf", 0.1148, 0.0417, 0.8714], ["Be", 0.3859, 0.9462, 0.8686], ["Hf", 0.4445, 0.5054, 0.7992], ["O", 0.6793, 0.6555, 0.7134], ["O", 0.4933, 0.9965, 0.9585], ["O", 0.9431, 0.8699, 0.7212], ["O", 0.5098, 0.4901, 0.9623], ["O", 0.1575, 0.3553, 0.6647], ["O", 0.9439, 0.4959, 0.7743], ["Hf", 0.7171, 0.7371, 0.7585], ["Hf", 0.7044, 0.3745, 0.7698], ["O", 0.6826, 0.3224, 0.6693], ["O", 0.3102, 0.3476, 0.8277], ["O", 0.6167, 0.5138, 0.7768], ["O", 0.5215, 0.0075, 0.8417], ["O", 0.8426, 0.6606, 0.9621], ["Hf", 0.4663, 0.8002, 0.8235], ["Be", 0.3448, 0.3311, 0.7349], ["O", 0.4893, 0.613, 0.843], ["O", 0.8636, 0.6776, 0.6697], ["O", 0.532, 0.5213, 0.8961], ["O", 0.5024, 0.9829, 0.6656], ["Be", 0.8462, 0.0295, 0.6818], ["O", 0.1647, 0.8481, 0.9624], ["Hf", 0.1711, 0.518, 0.9361], ["O", 0.5158, 0.5353, 0.6702], ["Be", 0.4115, 0.2217, 0.8807], ["O", 0.4345, 0.8721, 0.7833], ["O", 0.8384, 0.7895, 0.9051], ["O", 0.9561, 0.0742, 0.8954], ["Be", 0.9558, 0.3515, 0.7601], ["O", 0.4016, 0.9103, 0.9045], ["O", 0.9916, 0.5641, 0.8472], ["Be", 0.5805, 0.7217, 0.6955], ["Hf", 0.8083, 0.2962, 0.7009], ["O", 0.8365, 0.2679, 0.8617], ["O", 0.2838, 0.7782, 0.8564], ["O", 0.5418, 0.715, 0.7824], ["Be", 0.5679, 0.4903, 0.6997], ["O", 0.9908, 0.9805, 0.9623], ["O", 0.6733, 0.8437, 0.9613], ["O", 0.1452, 0.8238, 0.6688], ["O", 0.1705, 0.3598, 0.9609], ["Be", 0.4365, 0.7518, 0.7559], ["Be", 0.0103, 0.6592, 0.6804], ["Be", 0.9296, 0.0055, 0.7413], ["O", 0.26, 0.3984, 0.7191], ["Be", 0.7299, 0.0728, 0.7438], ["O", 0.757, 0.6083, 0.8475], ["Be", 0.8875, 0.4256, 0.9285], ["Hf", 0.5941, 0.4199, 0.9312], ["O", 0.7892, 0.4508, 0.7266], ["Hf", 0.0891, 0.5176, 0.8115], ["O", 0.2705, 0.2496, 0.8833], ["O", 0.9859, 0.4966, 0.9606], ["O", 0.5432, 0.3118, 0.8575], ["O", 0.332, 0.1646, 0.9646], ["O", 0.3008, 0.5939, 0.8075]]}, "structure_after_r2scan": {"lattice_angstrom": [[9.228, 5.328, 0.0], [-9.228, 5.328, 0.0], [0.0, 0.0, 43.468]], "sites_fractional": [["Si", 0.9971, 0.4984, 0.6297], ["Si", 0.1659, 0.8341, 0.6312], ["Si", 0.9984, 0.0025, 0.6284], ["Si", 0.1654, 0.3389, 0.6284], ["Si", 0.3293, 0.6657, 0.6318], ["Si", 0.3292, 0.1684, 0.6315], ["Si", 0.5014, 0.5055, 0.6326], ["Si", 0.6686, 0.8353, 0.6321], ["Si", 0.5011, 0.9977, 0.6302], ["Si", 0.6677, 0.3309, 0.6312], ["Si", 0.8372, 0.6676, 0.6312], ["Si", 0.8324, 0.1661, 0.6282], ["C", 0.1648, 0.6672, 0.6164], ["C", 0.3327, 0.0017, 0.6175], ["C", 0.1658, 0.1696, 0.6155], ["C", 0.3356, 0.503, 0.6163], ["C", 0.4994, 0.8296, 0.6168], ["C", 0.5001, 0.3355, 0.6186], ["C", 0.6696, 0.6688, 0.6178], ["C", 0.8306, 0.9988, 0.6151], ["C", 0.6659, 0.1664, 0.6152], ["C", 0.8315, 0.5001, 0.616], ["C", 0.0006, 0.8354, 0.6162], ["C", 0.9977, 0.3344, 0.6148], ["Si", 0.1665, 0.6669, 0.5728], ["Si", 0.3329, 0.0002, 0.5732], ["Si", 0.1668, 0.1671, 0.5723], ["Si", 0.3345, 0.501, 0.5728], ["Si", 0.5, 0.8319, 0.5731], ["Si", 0.5, 0.3338, 0.5736], ["Si", 0.6672, 0.6671, 0.5733], ["Si", 0.8319, 0.999, 0.5721], ["Si", 0.6664, 0.1667, 0.5723], ["Si", 0.8327, 0.4999, 0.5727], ["Si", 0.0001, 0.8334, 0.5726], ["Si", 0.9994, 0.3338, 0.5719], ["C", 0.1667, 0.5, 0.5582], ["C", 0.3333, 0.8333, 0.5582], ["C", 0.1667, 1.0, 0.5582], ["C", 0.3333, 0.3333, 0.5582], ["C", 0.5, 0.6667, 0.5582], ["C", 0.5, 0.1667, 0.5582], ["C", 0.6667, 0.5, 0.5582], ["C", 0.8333, 0.8333, 0.5582], ["C", 0.6667, 1.0, 0.5582], ["C", 0.8333, 0.3333, 0.5582], ["C", 0.0, 0.6667, 0.5582], ["C", 0.0, 0.1667, 0.5582], ["Si", 0.1667, 0.5, 0.5146], ["Si", 0.3333, 0.8333, 0.5146], ["Si", 0.1667, 1.0, 0.5146], ["Si", 0.3333, 0.3333, 0.5146], ["Si", 0.5, 0.6667, 0.5146], ["Si", 0.5, 0.1667, 0.5146], ["Si", 0.6667, 0.5, 0.5146], ["Si", 0.8333, 0.8333, 0.5146], ["Si", 0.6667, 1.0, 0.5146], ["Si", 0.8333, 0.3333, 0.5146], ["Si", 0.0, 0.6667, 0.5146], ["Si", 0.0, 0.1667, 0.5146], ["C", 0.1667, 0.6667, 0.5001], ["C", 0.3333, 0.0, 0.5001], ["C", 0.1667, 0.1667, 0.5001], ["C", 0.3333, 0.5, 0.5001], ["C", 0.5, 0.8333, 0.5001], ["C", 0.5, 0.3333, 0.5001], ["C", 0.6667, 0.6667, 0.5001], ["C", 0.8333, 0.0, 0.5001], ["C", 0.6667, 0.1667, 0.5001], ["C", 0.8333, 0.5, 0.5001], ["C", 0.0, 0.8333, 0.5001], ["C", 0.0, 0.3333, 0.5001], ["Si", 0.1667, 0.6667, 0.4567], ["Si", 0.3333, 0.0, 0.4567], ["Si", 0.1667, 0.1667, 0.4567], ["Si", 0.3333, 0.5, 0.4567], ["Si", 0.5, 0.8333, 0.4567], ["Si", 0.5, 0.3333, 0.4567], ["Si", 0.6667, 0.6667, 0.4567], ["Si", 0.8333, 0.0, 0.4567], ["Si", 0.6667, 0.1667, 0.4567], ["Si", 0.8333, 0.5, 0.4567], ["Si", 0.0, 0.8333, 0.4567], ["Si", 0.0, 0.3333, 0.4567], ["C", 1.0, 0.5, 0.4423], ["C", 0.1667, 0.8333, 0.4423], ["C", 0.0, 0.0, 0.4423], ["C", 0.1667, 0.3333, 0.4423], ["C", 0.3333, 0.6667, 0.4423], ["C", 0.3333, 0.1667, 0.4423], ["C", 0.5, 0.5, 0.4423], ["C", 0.6667, 0.8333, 0.4423], ["C", 0.5, 1.0, 0.4423], ["C", 0.6667, 0.3333, 0.4423], ["C", 0.8333, 0.6667, 0.4423], ["C", 0.8333, 0.1667, 0.4423], ["Si", 1.0, 0.5, 0.3988], ["Si", 0.1667, 0.8333, 0.3988], ["Si", 0.0, 0.0, 0.3988], ["Si", 0.1667, 0.3333, 0.3988], ["Si", 0.3333, 0.6667, 0.3988], ["Si", 0.3333, 0.1667, 0.3988], ["Si", 0.5, 0.5, 0.3988], ["Si", 0.6667, 0.8333, 0.3988], ["Si", 0.5, 1.0, 0.3988], ["Si", 0.6667, 0.3333, 0.3988], ["Si", 0.8333, 0.6667, 0.3988], ["Si", 0.8333, 0.1667, 0.3988], ["C", 0.1667, 0.6667, 0.3842], ["C", 0.3333, 0.0, 0.3842], ["C", 0.1667, 0.1667, 0.3842], ["C", 0.3333, 0.5, 0.3842], ["C", 0.5, 0.8333, 0.3842], ["C", 0.5, 0.3333, 0.3842], ["C", 0.6667, 0.6667, 0.3842], ["C", 0.8333, 0.0, 0.3842], ["C", 0.6667, 0.1667, 0.3842], ["C", 0.8333, 0.5, 0.3842], ["C", 0.0, 0.8333, 0.3842], ["C", 0.0, 0.3333, 0.3842], ["H", 0.1667, 0.6667, 0.3596], ["H", 0.3333, 0.0, 0.3596], ["H", 0.1667, 0.1667, 0.3596], ["H", 0.3333, 0.5, 0.3596], ["H", 0.5, 0.8333, 0.3596], ["H", 0.5, 0.3333, 0.3596], ["H", 0.6667, 0.6667, 0.3596], ["H", 0.8333, 0.0, 0.3596], ["H", 0.6667, 0.1667, 0.3596], ["H", 0.8333, 0.5, 0.3596], ["H", 0.0, 0.8333, 0.3596], ["H", 0.0, 0.3333, 0.3596], ["Si", 0.9953, 0.4975, 0.9995], ["Si", 0.1651, 0.8319, 0.0008], ["Si", 0.0009, 0.9981, 0.0007], ["Si", 0.1684, 0.3356, 0.9991], ["Si", 0.333, 0.6662, 0.0], ["Si", 0.333, 0.1659, 0.0017], ["Si", 0.5015, 0.4968, 0.9994], ["Si", 0.668, 0.8327, 0.9992], ["Si", 0.5013, 0.9977, 0.9985], ["Si", 0.667, 0.3313, 0.0005], ["Si", 0.834, 0.665, 0.9996], ["Si", 0.8355, 0.1658, 0.0002], ["C", 0.164, 0.6641, 0.014], ["C", 0.3349, 0.9976, 0.0142], ["C", 0.1662, 0.1675, 0.0141], ["C", 0.3358, 0.5002, 0.0139], ["C", 0.5009, 0.8328, 0.0135], ["C", 0.5007, 0.3315, 0.015], ["C", 0.6674, 0.6659, 0.0134], ["C", 0.834, 0.999, 0.0148], ["C", 0.6667, 0.1638, 0.0136], ["C", 0.8324, 0.4987, 0.0146], ["C", 0.9996, 0.8316, 0.0148], ["C", 0.0004, 0.3339, 0.014], ["Si", 0.1656, 0.6658, 0.0577], ["Si", 0.334, 0.9993, 0.0578], ["Si", 0.1662, 0.1672, 0.0578], ["Si", 0.334, 0.4999, 0.0575], ["Si", 0.5003, 0.8335, 0.0574], ["Si", 0.5002, 0.3333, 0.058], ["Si", 0.6668, 0.6666, 0.0574], ["Si", 0.8333, 0.9996, 0.0579], ["Si", 0.6662, 0.1656, 0.0575], ["Si", 0.8334, 0.4998, 0.0579], ["Si", 0.9996, 0.8327, 0.058], ["Si", 0.0001, 0.3336, 0.0576], ["C", 0.1667, 0.5, 0.0723], ["C", 0.3333, 0.8333, 0.0723], ["C", 0.1667, 1.0, 0.0723], ["C", 0.3333, 0.3333, 0.0723], ["C", 0.5, 0.6667, 0.0723], ["C", 0.5, 0.1667, 0.0723], ["C", 0.6667, 0.5, 0.0723], ["C", 0.8333, 0.8333, 0.0723], ["C", 0.6667, 1.0, 0.0723], ["C", 0.8333, 0.3333, 0.0723], ["C", 0.0, 0.6667, 0.0723], ["C", 0.0, 0.1667, 0.0723], ["Si", 0.1667, 0.5, 0.1158], ["Si", 0.3333, 0.8333, 0.1158], ["Si", 0.1667, 1.0, 0.1158], ["Si", 0.3333, 0.3333, 0.1158], ["Si", 0.5, 0.6667, 0.1158], ["Si", 0.5, 0.1667, 0.1158], ["Si", 0.6667, 0.5, 0.1158], ["Si", 0.8333, 0.8333, 0.1158], ["Si", 0.6667, 1.0, 0.1158], ["Si", 0.8333, 0.3333, 0.1158], ["Si", 0.0, 0.6667, 0.1158], ["Si", 0.0, 0.1667, 0.1158], ["C", 0.1667, 0.6667, 0.1304], ["C", 0.3333, 0.0, 0.1304], ["C", 0.1667, 0.1667, 0.1304], ["C", 0.3333, 0.5, 0.1304], ["C", 0.5, 0.8333, 0.1304], ["C", 0.5, 0.3333, 0.1304], ["C", 0.6667, 0.6667, 0.1304], ["C", 0.8333, 0.0, 0.1304], ["C", 0.6667, 0.1667, 0.1304], ["C", 0.8333, 0.5, 0.1304], ["C", 0.0, 0.8333, 0.1304], ["C", 0.0, 0.3333, 0.1304], ["Si", 0.1667, 0.6667, 0.1738], ["Si", 0.3333, 0.0, 0.1738], ["Si", 0.1667, 0.1667, 0.1738], ["Si", 0.3333, 0.5, 0.1738], ["Si", 0.5, 0.8333, 0.1738], ["Si", 0.5, 0.3333, 0.1738], ["Si", 0.6667, 0.6667, 0.1738], ["Si", 0.8333, 0.0, 0.1738], ["Si", 0.6667, 0.1667, 0.1738], ["Si", 0.8333, 0.5, 0.1738], ["Si", 0.0, 0.8333, 0.1738], ["Si", 0.0, 0.3333, 0.1738], ["C", 1.0, 0.5, 0.1881], ["C", 0.1667, 0.8333, 0.1881], ["C", 0.0, 0.0, 0.1881], ["C", 0.1667, 0.3333, 0.1881], ["C", 0.3333, 0.6667, 0.1881], ["C", 0.3333, 0.1667, 0.1881], ["C", 0.5, 0.5, 0.1881], ["C", 0.6667, 0.8333, 0.1881], ["C", 0.5, 1.0, 0.1881], ["C", 0.6667, 0.3333, 0.1881], ["C", 0.8333, 0.6667, 0.1881], ["C", 0.8333, 0.1667, 0.1881], ["Si", 1.0, 0.5, 0.2317], ["Si", 0.1667, 0.8333, 0.2317], ["Si", 0.0, 0.0, 0.2317], ["Si", 0.1667, 0.3333, 0.2317], ["Si", 0.3333, 0.6667, 0.2317], ["Si", 0.3333, 0.1667, 0.2317], ["Si", 0.5, 0.5, 0.2317], ["Si", 0.6667, 0.8333, 0.2317], ["Si", 0.5, 1.0, 0.2317], ["Si", 0.6667, 0.3333, 0.2317], ["Si", 0.8333, 0.6667, 0.2317], ["Si", 0.8333, 0.1667, 0.2317], ["C", 0.1667, 0.6667, 0.2462], ["C", 0.3333, 0.0, 0.2462], ["C", 0.1667, 0.1667, 0.2462], ["C", 0.3333, 0.5, 0.2462], ["C", 0.5, 0.8333, 0.2462], ["C", 0.5, 0.3333, 0.2462], ["C", 0.6667, 0.6667, 0.2462], ["C", 0.8333, 0.0, 0.2462], ["C", 0.6667, 0.1667, 0.2462], ["C", 0.8333, 0.5, 0.2462], ["C", 0.0, 0.8333, 0.2462], ["C", 0.0, 0.3333, 0.2462], ["H", 0.1667, 0.6667, 0.2708], ["H", 0.3333, 0.0, 0.2708], ["H", 0.1667, 0.1667, 0.2708], ["H", 0.3333, 0.5, 0.2708], ["H", 0.5, 0.8333, 0.2708], ["H", 0.5, 0.3333, 0.2708], ["H", 0.6667, 0.6667, 0.2708], ["H", 0.8333, 0.0, 0.2708], ["H", 0.6667, 0.1667, 0.2708], ["H", 0.8333, 0.5, 0.2708], ["H", 0.0, 0.8333, 0.2708], ["H", 0.0, 0.3333, 0.2708], ["O", 0.3043, 0.5785, 0.8978], ["O", 0.986, 0.4968, 0.6679], ["Hf", 0.3242, 0.4337, 0.8691], ["O", 0.0544, 0.666, 0.7158], ["O", 0.4702, 0.6959, 0.7204], ["Hf", 0.1227, 0.1915, 0.8029], ["Be", 0.9637, 0.5255, 0.7369], ["O", 0.1272, 0.6701, 0.9114], ["O", 0.304, 0.1704, 0.6692], ["O", 0.6639, 0.0954, 0.7153], ["Hf", 0.8453, 0.0073, 0.939], ["O", 0.2631, 0.0799, 0.8055], ["O", 0.4691, 0.2073, 0.9142], ["O", 0.3256, 0.3032, 0.771], ["Hf", 0.2407, 0.5577, 0.7101], ["Hf", 0.3259, 0.0137, 0.9362], ["Be", 0.2724, 0.7156, 0.8927], ["Be", 0.3482, 0.1681, 0.7762], ["O", 0.8416, 0.1615, 0.9624], ["O", 0.3807, 0.0246, 0.7102], ["O", 0.3129, 0.6537, 0.6691], ["O", 0.333, 0.047, 0.8641], ["O", 0.7585, 0.926, 0.7521], ["O", 0.0567, 0.3209, 0.7865], ["O", 0.0112, 0.4036, 0.725], ["O", 0.2259, 0.1229, 0.7242], ["Be", 0.9973, 0.3598, 0.8754], ["O", 0.0714, 0.8467, 0.8442], ["Hf", 0.8011, 0.0515, 0.8672], ["O", 0.152, 0.7211, 0.8053], ["O", 0.9898, 0.3723, 0.9103], ["O", 0.9973, 0.0724, 0.8384], ["Hf", 0.1638, 0.894, 0.7162], ["O", 0.4996, 0.187, 0.7778], ["Be", 0.2627, 0.7766, 0.7741], ["O", 0.9874, 0.0157, 0.6661], ["Hf", 0.1303, 0.1944, 0.6939], ["O", 0.6735, 0.3341, 0.963], ["O", 0.6926, 0.8452, 0.6714], ["Hf", 0.4847, 0.1447, 0.8255], ["O", 0.9342, 0.0987, 0.7146], ["Be", 0.5158, 0.0232, 0.6986], ["O", 0.4785, 0.333, 0.7165], ["Hf", 0.0737, 0.8696, 0.7964], ["Be", 0.5393, 0.9475, 0.9259], ["Be", 0.1231, 0.7277, 0.8432], ["O", 0.8739, 0.7443, 0.7846], ["O", 0.0346, 0.0299, 0.7726], ["O", 0.7958, 0.4622, 0.9087], ["O", 0.7929, 0.2103, 0.762], ["Hf", 0.9902, 0.7338, 0.9279], ["O", 0.1377, 0.9394, 0.9115], ["O", 0.8396, 0.1587, 0.6661], ["Hf", 0.6843, 0.6792, 0.8712], ["Hf", 0.7749, 0.4188, 0.8578], ["O", 0.6834, 0.9924, 0.9075], ["O", 0.1972, 0.8722, 0.76], ["O", 0.3211, 0.6655, 0.9628], ["Be", 0.8348, 0.7332, 0.6989], ["O", 0.7068, 0.3106, 0.8166], ["O", 0.1225, 0.3904, 0.8529], ["O", 0.261, 0.6554, 0.7513], ["O", 0.6755, 0.8542, 0.848], ["Be", 0.3804, 0.1715, 0.7028], ["Hf", 0.1104, 0.0217, 0.8723], ["Be", 0.3891, 0.9335, 0.8691], ["Hf", 0.4479, 0.4875, 0.7989], ["O", 0.679, 0.6382, 0.7133], ["O", 0.4929, 0.9919, 0.9591], ["O", 0.9404, 0.8531, 0.7219], ["O", 0.5104, 0.4843, 0.9621], ["O", 0.1566, 0.3492, 0.6656], ["O", 0.9472, 0.4801, 0.7747], ["Hf", 0.7186, 0.7197, 0.7582], ["Hf", 0.7077, 0.3518, 0.7707], ["O", 0.681, 0.3225, 0.6688], ["O", 0.3114, 0.3304, 0.8275], ["O", 0.6215, 0.4977, 0.7774], ["O", 0.5254, 0.9934, 0.8428], ["O", 0.8438, 0.6612, 0.9619], ["Hf", 0.465, 0.7825, 0.8239], ["Be", 0.3409, 0.3137, 0.7349], ["O", 0.492, 0.5947, 0.8423], ["O", 0.8639, 0.6691, 0.6695], ["O", 0.5359, 0.5092, 0.8957], ["O", 0.5118, 0.987, 0.666], ["Be", 0.8434, 0.0181, 0.6818], ["O", 0.1627, 0.8397, 0.9626], ["Hf", 0.1751, 0.5108, 0.9362], ["O", 0.514, 0.5321, 0.6706], ["Be", 0.4107, 0.2054, 0.881], ["O", 0.4338, 0.8533, 0.784], ["O", 0.8509, 0.7667, 0.9008], ["O", 0.9501, 0.0574, 0.896], ["Be", 0.9566, 0.3343, 0.7607], ["O", 0.4019, 0.8977, 0.9051], ["O", 0.995, 0.5483, 0.8479], ["Be", 0.5759, 0.7006, 0.6939], ["Hf", 0.8124, 0.2964, 0.6982], ["O", 0.8384, 0.2528, 0.8624], ["O", 0.2886, 0.7648, 0.8565], ["O", 0.5371, 0.6922, 0.7806], ["Be", 0.5653, 0.4759, 0.6991], ["O", 0.9936, 0.9899, 0.9629], ["O", 0.6784, 0.8472, 0.9614], ["O", 0.1442, 0.8148, 0.6692], ["O", 0.1696, 0.353, 0.9616], ["Be", 0.4355, 0.7313, 0.7556], ["Be", 0.0098, 0.6498, 0.6805], ["Be", 0.928, 0.9884, 0.7414], ["O", 0.2569, 0.3831, 0.7201], ["Be", 0.7371, 0.0641, 0.7441], ["O", 0.7556, 0.5858, 0.8458], ["Be", 0.8892, 0.4112, 0.9292], ["Hf", 0.5922, 0.4091, 0.9315], ["O", 0.7895, 0.436, 0.7278], ["Hf", 0.0903, 0.5009, 0.8118], ["O", 0.269, 0.2314, 0.8832], ["O", 0.9891, 0.4958, 0.9604], ["O", 0.5445, 0.2954, 0.8585], ["O", 0.3313, 0.1576, 0.9645], ["O", 0.3012, 0.5777, 0.809]]}, "definitions": "The barrier for holes is the channel's valence edge less the insulator's, and that for electrons is the insulator's conduction edge less the channel's. By our own rule, the glass's valence edge passes over one filled level for every 20 anions, which in oxides usually puts it 0.2 to 0.7 eV under the highest, and with nitrogen can put it further. Its conduction edge passes over up to as many empty levels that are spread over fewer than ten atoms.", "run_times": ["r²SCAN and HSE06 on the channel's crystal (8 atoms): 8 s on 16 vCPUs (Intel Xeon).", "melt, quench and vibrations of the glass with PET-MAD, 6 runs (115 atoms): 3,082 to 3,896 s each on 4 vCPUs (AMD EPYC).", "r²SCAN relaxation of the glass in the DFT code, 6 runs (115 atoms): 161 to 520 s each on 16 vCPUs (AMD EPYC, Intel Xeon).", "levels of the glass in the DFT code, once with HSE06 and twice with dielectric-dependent PBE0, 6 runs (115 atoms): 367 to 739 s each on 16 vCPUs (AMD EPYC, Intel Xeon).", "melt and quench of the insulator on the channel with PET-MAD, 10 runs (290 atoms): 1,060 to 2,230 s each on 16 vCPUs (AMD EPYC, Intel Xeon).", "r²SCAN relaxation of the stack in the DFT code, 10 runs (386 atoms): 201 to 643 s each on 16 vCPUs (AMD EPYC, Intel Xeon)."]}